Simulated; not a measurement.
{"formula": "Cs2YNpSe4", "space_group": "P2/m", "property": "effective masses", "method": {"name": "r²SCAN+rVV10 without spin–orbit coupling or phonons, as the bare bands' conductivity masses, averaged over each edge's carriers at 300 K", "program": "The DFT code and BoltzTraP2 26.3.1", "known_error": "We have no test on magnets or on f bands, whose masses depend strongly on the functional."}, "notes": ["A carrier's mass is the harmonic mean over directions.", "The distance to the next band is the least at one k-point, among the states within 0.1 eV of the edge.", "The moments are held in their order, which a real crystal may have lost at 300 K. Another order, even of nearly the same energy, can halve or double a heavy mass.", "Values are capped at 50 mₑ. A heavier mass is only rough, and the interpolation's noise can make it far too light.", "In reality an actinide's 5f bands are much changed by spin–orbit coupling and by correlation, which are left out, so the figures for any edge that is made of them are only a rough guide.", "The remaining notes are on the crystal's structure and ground state.", "A partly filled 5f shell has several states in r²SCAN, and a calculation can end in one that is up to 0.1 eV per atom above the lowest, with another gap and another ranking of the magnetic orders.", "The ground state's moments on neptunium are the spins alone, without the orbital moments that spin–orbit coupling brings. The real moments on neptunium, and their order, may be quite different, or they may vanish.", "r²SCAN puts the filled 5f levels of neptunium too high and the empty ones too low, so the real gap may be much wider than r²SCAN's.", "r²SCAN+rVV10 can choose the wrong magnetic order, or give one to a crystal that really has none."], "caution": "Some of these results are doubtful; see the notes after them.", "values": {"electron_mass_mₑ": 0.51, "electron_masses_by_direction_mₑ": {"along b": 0.39, "along a": 0.51, "normal to the ab plane": 0.73}, "electron_density_of_states_mass_mₑ": 1.1, "effective_density_of_conduction_states_at_300_K_per_cm3": 3e+19, "distance_to_the_next_conduction_band_of_its_spin_eV": 0.0, "hole_mass_mₑ": 0.99, "hole_masses_by_direction_mₑ": {"along b": 0.33, "along a": 18, "normal to the ab plane": "over 50"}, "hole_density_of_states_mass_mₑ": 2.6, "effective_density_of_valence_states_at_300_K_per_cm3": 1.1e+20, "distance_to_the_next_valence_band_of_its_spin_eV": 0.16}, "structure": {"cell": {"a": 7.414, "b": 4.278, "c": 8.682, "beta": 106.55}, "sites": [["Cs", "1a", 0, 0, 0], ["Cs", "1e", 0.5, 0.5, 0], ["Y", "1f", 0, 0.5, 0.5], ["Np", "1g", 0.5, 0, 0.5], ["Se", "2m", 0.2235, 0, 0.6879], ["Se", "2n", 0.2643, 0.5, 0.3104]], "relaxed_in": "r²SCAN+rVV10", "starting_structure": "a calculated one from the Alexandria database"}, "ground_state": {"method": "r²SCAN+rVV10", "program": "dft", "energy_above_hull_meV_per_atom": 3, "magnetic_order": "antiferromagnetic"}, "notes_on_the_results": {"notes": ["Holes: 0.33 mₑ along b, 18.5 along a and 12000 normal to the ab plane, with a harmonic mean of 0.99. Their density-of-states mass, with all bands and valleys, is 2.60 mₑ. At the edge's own wavevector, the next band of its spin lies 0.25 eV lower. Among the states within 0.1 eV of the edge, that vertical distance falls to about 0.16 eV.", "The gap of these bands, 0.71 eV, is well under HSE06's, 1.60, so their edges may be other states than the real ones, or have other shapes.", "The magnetic cell is twice as large as the crystal's primitive cell. That folds the bands, so the next band can be the same one, brought from another wavevector."]}, "run_times": {"this_property": ["r²SCAN+rVV10 single point with band energies, 7 runs (16 atoms, 80 k-points, spin-polarised): from 3.7 min (bands at 1 k-point) to 14 min (bands at 320 k-points) on 16 vCPUs (Intel Xeon), summing to 63 min.", "BoltzTraP2, band interpolation and Boltzmann transport (16 atoms, 12 bands, 698 irreducible k-points): 17 s on 4 vCPUs (Intel Xeon).", "Together these used 17 vCPU-hours."]}}